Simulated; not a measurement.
{"formula": "Sr4Al6O12S", "space_group": "I-43m", "property": "Seebeck coefficient against doping and temperature", "of": {"carriers": "electrons"}, "method": {"name": "Boltzmann equation at a constant relaxation time, on HSE06's bands with spin–orbit coupling, as our own script fitted them to its levels and r²SCAN's", "program": "The DFT code and BoltzTraP2 26.3.1"}, "notes": ["BoltzTraP2 interpolated the bands from 26 k-points that symmetry leaves distinct, and misses further points near the edges by about 1 meV.", "Each mass is that of one parabolic band with as many electrons and the same conductivity or Seebeck coefficient.", "While one sign of carrier conducts, the coefficient depends on how the relaxation time changes with energy, and not on its length. The second set of values has scattering in proportion to the density of states, which in doped crystals missed measurements by more, nearly always falling short, and sometimes had the wrong sign.", "The highest power factor is sought among the dopings of 10¹⁷ to 10²¹ per cm³ that give the coefficient the carriers' own sign, and leave the Fermi level within 0.5 eV of the gap.", "Doping only moves the Fermi level in the static crystal's bands, which is crude at 10²¹ per cm³. Phonon drag and polarons are left out, and whether the crystal can be so doped or so heated isn't calculated.", "The remaining notes are on the crystal's structure and ground state.", "The gap in r²SCAN is typically 20 to 30% too narrow, by our tests."], "caution": "Some of these results are doubtful; see the notes after them.", "values": {"net_doping_per_cm3": [1e+18, 1e+19, 1e+20, 1e+21], "seebeck_coefficient_microvolt_per_K": {"300 K": [-386, -197, -60, null], "600 K": [-476, -281, -111, null], "900 K": [-529, -332, -151, null]}, "seebeck_coefficient_with_scattering_by_density_of_states_microvolt_per_K": {"300 K": [-337, -156, -39, null], "600 K": [-428, -235, -77, null], "900 K": [-480, -284, -110, null]}, "conductivity_over_relaxation_time_1e18_per_ohm_m_s": {"300 K": [0.064, 0.64, 6.1, null], "600 K": [0.063, 0.63, 6.1, null], "900 K": [0.061, 0.61, 5.9, null]}, "fermi_level_above_the_conduction_band_bottom_eV": {"300 K": [-0.05, 0.02, 0.17, null], "600 K": [-0.16, -0.03, 0.16, null], "900 K": [-0.28, -0.1, 0.14, null]}, "conductivity_mass_in_electron_masses": {"300 K": [0.44, 0.44, 0.46, null], "600 K": [0.45, 0.45, 0.46, null], "900 K": [0.46, 0.46, 0.47, null]}, "seebeck_mass_in_electron_masses": {"300 K": [0.43, 0.43, 0.44, null], "600 K": [0.44, 0.44, 0.44, null], "900 K": [0.44, 0.44, 0.44, null]}, "highest_power_factor_over_relaxation_time_1e10_W_per_m_K2_s": {"300 K": 2.7, "600 K": 7.6, "900 K": 14}, "doping_at_that_power_factor_per_cm3": {"300 K": 3e+19, "600 K": 7e+19, "900 K": 1e+20}, "seebeck_coefficient_at_that_power_factor_microvolt_per_K": {"300 K": -129, "600 K": -135, "900 K": -136}, "gap_of_these_bands_eV": 4.44}, "structure": {"cell": {"a": 9.273}, "sites": [["Sr", "8c", 0.1848, 0.1848, 0.1848], ["Al", "12d", 0.25, 0.5, 0], ["O", "24g", 0.1521, 0.1521, 0.4474], ["S", "2a", 0, 0, 0]], "relaxed_in": "r²SCAN", "starting_structure": "a calculated one from the Materials Project"}, "ground_state": {"method": "r²SCAN", "program": "dft", "energy_above_hull_meV_per_atom": 9, "magnetic_order": "none"}, "notes_on_the_results": {"notes": ["The bands are r²SCAN's, corrected by a fit to HSE06's own levels at 28 k-points. Near the edges the fit misses a point that is left out of it by about 1 meV, on average.", "The bands have a gap of 4.44 eV, against a gap of 3.76 eV in r²SCAN with spin–orbit coupling.", "Within 0.3 eV of their bottom, the conduction bands have minima at Γ (one valley).", "A null Seebeck coefficient at one doping is where the Fermi level would lie over 0.5 eV beyond the gap, which wasn't calculated."], "on_the_method": {"known_error": "In our only tests with gaps over 1 eV in r²SCAN, on three oxides and TiCoSb, whose gaps reach 2.2 eV, it fell short of all 14 measured coefficients, typically by a third."}}, "run_times": {"this_property": ["r²SCAN+SOC single point with band energies, 4 runs (23 atoms, 3×3×3 k-mesh): from 14 s (bands at 3 k-points) to 53 s (bands at 32 k-points) on 16 vCPUs (AMD EPYC), summing to 1.8 min.", "Gaussian-process model of a hybrid's correction to the bands, 3 runs: 1 to 2 s each on 4 vCPUs (AMD EPYC), summing to 4 s.", "HSE06+SOC single point with band energies, 2 runs (23 atoms, 2×2×2 k-mesh, light settings): 4.1 min (bands at 7 k-points) and 7.8 min (bands at 18 k-points) on 16 vCPUs (AMD EPYC).", "BoltzTraP2, band interpolation and Boltzmann transport (23 atoms, 8 bands, 26 irreducible k-points): 3 s on 4 vCPUs (AMD EPYC).", "BoltzTraP2, band interpolation and search for valleys (23 atoms, 8 bands, 26 irreducible k-points): 2 s on 4 vCPUs (AMD EPYC).", "Together these used 3.6 vCPU-hours."]}}